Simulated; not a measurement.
{"material": "amorphous SiO₂/largely crystalline HfO₂ with an oxide layer of 75% Ce and 25% Lu", "family": "dipole layers between amorphous silica and largely crystalline hafnia", "design": {"dopant": "Lu", "codopant": "Ce", "share": 75}, "added_cations_1e14_per_cm2": {"Ce": 5.44, "Lu": 1.81}, "method": "Learned potentials made this structure. NEP89 quenched the two films, and PET-MAD relaxed them, and then, with every mass set to 25 u, melted the middle of the stack at 5000 K, held it at 3200 K for 4.5 ps, cooled it to 1400 K in 9 ps and then to 100 K, and relaxed it. r²SCAN at 500 eV (PAW, Γ point, dipole correction) then relaxed it for up to 12 steps, towards 0.12 eV/Å. Atoms tagged 0 stayed where the potentials put them, and those tagged 2 moved as one body. The undoped stacks' and crystalline oxides' values were calculated beforehand in the DFT code, with the same PAW files. A threshold shift is the vacuum step of a blank, which is the same stack with a layer of HfO₂, less this stack's.", "check_against_measurements": "This method missed its check: for six elements, differences between mean shifts were 0.32 V off, where 0.25 was allowed and predicting no change gives 0.44. That supports a large change's direction, and not its size. The other quantities are unchecked. No measured shift was compared for Ce. No measured shift was compared for Lu.", "limits": "There is no silicon channel, gate metal or fixed charge, and the layer was put at the interface by hand. The potentials have no explicit long-range electrostatics. PET-MAD's energies favour large dipoles more than r²SCAN's do, so it probably exaggerates differences between layers. The slab's free faces can set its gap. The melt's height is fixed by an assumed volume for each oxide, which the added thickness mostly repeats.", "note": "This is one small glass. Its step scatters from glass to glass by 0.6 to 1.2 V, depending on the layer, so only the mean of many is a prediction. A state's shares are as the DFT code divides it among the atoms, and another division would give other shares.", "zero_of_the_shifts": "The blank only adds HfO₂ to HfO₂, which should shift nothing, yet its vacuum step lies 0.26 ± 0.05 V from that of the stack with no layer, for an unknown cause. So the zero of these shifts is unsure by about that much, and those from the blank were mostly more negative than the measured ones.", "threshold_shift_of_all_cells_V": {"mean": -0.427, "standard_error": 0.062, "cells": 127, "mean_from_the_stack_with_no_layer": -0.159}, "r2SCAN": {"vacuum_step_hafnia_less_silica_eV": -0.533, "slab_gap_eV": 1.144, "highest_filled_state_shares": {"Si": 0.0, "O": 0.91, "Hf": 0.05, "Lu": 0.04, "Ce": 0.0}, "lowest_empty_state_shares": {"Si": 0.0, "O": 0.02, "Hf": 0.0, "Lu": 0.0, "Ce": 0.97}, "threshold_shift_V": -0.708, "largest_force_left_eV_per_angstrom": 0.092, "dopants": {"Ce": {"effective_coordination_number": 4.91, "oxygen_bond_angstrom": 2.214, "share_of_its_oxygens_on_Si": 0.38, "share_of_its_oxygens_on_Hf": 0.58}, "Lu": {"effective_coordination_number": 6.04, "oxygen_bond_angstrom": 2.23, "share_of_its_oxygens_on_Si": 0.23, "share_of_its_oxygens_on_Hf": 0.85}}, "Si_O_Si_bridges": 42, "oxygens_on_one_Si": 12, "O_O_bonds": 0}, "structure_from_the_learned_potentials": {"cell_angstrom": [10.5, 10.5, 29.0], "elements": "Si Si O O O O Si Si O Si Si Si O O Si O O O O O Si Si Si O Si Si O O Si Si O Si O O O O O Si Si O O O O O O O O O O O Si O Si O O O Si O O O Si O O O O O O O O Si Si O O O O O Hf Hf Hf O O O Hf O O O O O Hf O Hf O Hf O O O O Hf O O Hf O Hf Hf Hf O O Hf Hf O Hf O O O O O Hf O O O O O Hf Hf Hf O Hf O Hf O O O O O O Hf O O O O O Hf O Hf O O O O O O Lu O Ce O Ce O O O O Lu Ce O Ce Ce Ce O O", "tags": "11101110100010000010101010011111000100001110011001001010010111100110010111211111121212222121212112221222111211222212111221212112221111222222112111111111111111111111111", "positions_angstrom": [[0.66, 10.283, 13.974], [7.942, 1.209, 9.076], [2.366, 5.846, 9.478], [2.651, 1.291, 7.076], [3.255, 9.249, 11.011], [8.398, 9.32, 11.808], [1.346, 2.577, 14.884], [8.625, 1.405, 5.966], [4.596, 9.238, 13.131], [2.862, 2.906, 7.006], [1.826, 6.92, 8.359], [10.411, 3.842, 5.916], [0.937, 0.987, 18.215], [6.499, 3.457, 7.24], [7.624, 4.631, 7.284], [4.256, 3.054, 6.085], [7.015, 5.874, 6.46], [8.949, 10.359, 5.544], [3.553, 6.01, 16.29], [7.37, 8.236, 5.418], [8.825, 0.366, 11.944], [3.783, 0.12, 7.113], [3.42, 4.604, 9.709], [3.461, 9.398, 6.082], [7.888, 7.825, 11.508], [7.291, 8.768, 8.624], [8.755, 1.414, 7.609], [5.997, 7.537, 18.198], [9.59, 5.688, 13.051], [6.694, 4.099, 9.793], [5.872, 4.557, 14.502], [3.107, 8.945, 12.61], [2.096, 7.242, 5.213], [6.136, 8.044, 7.734], [7.091, 1.838, 5.48], [2.416, 7.564, 12.914], [9.135, 4.276, 6.829], [0.604, 6.722, 5.7], [6.324, 7.329, 6.27], [3.176, 3.6, 8.465], [0.247, 8.978, 14.83], [7.023, 4.319, 11.334], [6.97, 2.473, 9.487], [7.843, 4.937, 8.847], [9.776, 2.42, 5.334], [7.527, 7.853, 9.924], [1.578, 8.38, 9.081], [1.421, 3.504, 6.499], [3.222, 7.095, 7.536], [8.884, 9.873, 19.611], [3.409, 7.758, 6.058], [8.639, 8.682, 7.665], [5.908, 8.367, 13.597], [4.869, 7.239, 5.549], [0.765, 1.062, 14.964], [10.0, 7.893, 5.435], [8.78, 8.806, 6.016], [1.846, 0.538, 9.981], [7.026, 10.352, 8.872], [6.983, 9.413, 14.168], [1.965, 4.344, 12.638], [6.525, 7.555, 12.334], [2.775, 4.023, 11.169], [5.224, 0.85, 6.889], [3.758, 9.966, 8.574], [0.549, 5.113, 12.442], [2.871, 4.954, 13.808], [0.204, 5.249, 5.08], [0.657, 6.54, 7.318], [2.518, 9.621, 9.596], [5.748, 2.313, 6.368], [8.897, 0.964, 10.391], [3.394, 7.782, 18.256], [6.274, 2.628, 20.199], [7.949, 2.559, 23.915], [6.222, 9.463, 20.162], [7.56, 6.018, 18.544], [4.875, 4.289, 19.778], [4.715, 7.75, 19.849], [3.747, 9.629, 19.885], [4.778, 2.086, 11.944], [2.699, 6.064, 23.909], [10.104, 7.902, 19.779], [10.391, 2.562, 23.858], [8.467, 9.636, 16.614], [7.951, 6.058, 23.91], [2.692, 9.563, 23.912], [10.344, 7.815, 21.901], [9.096, 7.811, 23.488], [0.42, 8.46, 17.968], [6.509, 9.559, 22.388], [1.036, 2.567, 20.303], [9.096, 0.808, 23.49], [0.936, 6.201, 20.066], [7.622, 4.306, 22.098], [0.743, 6.488, 16.611], [8.578, 7.792, 18.381], [3.843, 0.81, 23.488], [5.095, 0.809, 21.903], [7.624, 0.807, 22.102], [2.311, 2.546, 18.612], [5.095, 7.808, 21.901], [3.843, 7.812, 23.485], [3.845, 4.311, 23.489], [10.244, 0.781, 19.838], [5.74, 9.58, 16.739], [1.007, 4.12, 18.287], [1.259, 6.064, 22.382], [7.238, 9.378, 18.319], [6.258, 6.01, 20.246], [6.509, 6.058, 22.387], [7.623, 7.81, 22.1], [5.095, 4.31, 21.905], [10.346, 0.81, 21.902], [0.943, 9.545, 20.269], [10.392, 6.063, 23.855], [9.583, 7.878, 16.356], [7.953, 2.538, 16.398], [3.732, 2.527, 20.101], [2.373, 7.814, 22.094], [2.374, 0.814, 22.096], [9.968, 6.498, 14.415], [6.508, 2.556, 22.388], [7.498, 2.728, 18.388], [1.256, 9.564, 22.382], [9.042, 2.44, 19.663], [4.914, 0.813, 19.73], [10.387, 9.564, 23.857], [1.26, 2.562, 22.384], [2.698, 2.563, 23.914], [2.659, 2.665, 15.831], [8.806, 4.401, 18.122], [8.964, 6.033, 20.027], [3.615, 4.065, 18.083], [5.134, 9.559, 23.855], [9.096, 4.308, 23.485], [5.14, 2.559, 23.862], [5.142, 6.063, 23.861], [7.944, 9.56, 23.92], [2.374, 4.312, 22.098], [3.722, 5.951, 19.959], [10.165, 4.339, 19.738], [10.346, 4.308, 21.899], [4.65, 7.878, 16.464], [8.616, 4.489, 13.581], [1.73, 2.77, 13.192], [10.275, 0.257, 12.682], [3.624, 0.985, 18.097], [8.209, 6.362, 16.469], [5.402, 7.354, 14.725], [8.995, 4.449, 15.795], [0.356, 3.745, 15.254], [6.671, 3.176, 13.075], [2.926, 8.696, 15.914], [3.02, 1.449, 11.592], [5.62, 1.988, 14.835], [8.972, 6.68, 11.903], [6.588, 0.893, 18.306], [5.071, 4.639, 9.708], [2.283, 5.874, 18.238], [7.008, 0.549, 15.495], [6.214, 4.344, 18.137], [1.831, 6.79, 14.85], [2.282, 9.691, 18.026], [4.414, 3.978, 15.765], [2.171, 10.185, 13.208], [7.884, 1.299, 12.894]]}, "structure_after_r2SCAN": {"cell_angstrom": [10.5, 10.5, 29.0], "elements": "Si Si O O O O Si Si O Si Si Si O O Si O O O O O Si Si Si O Si Si O O Si Si O Si O O O O O Si Si O O O O O O O O O O O Si O Si O O O Si O O O Si O O O O O O O O Si Si O O O O O Hf Hf Hf O O O Hf O O O O O Hf O Hf O Hf O O O O Hf O O Hf O Hf Hf Hf O O Hf Hf O Hf O O O O O Hf O O O O O Hf Hf Hf O Hf O Hf O O O O O O Hf O O O O O Hf O Hf O O O O O O Lu O Ce O Ce O O O O Lu Ce O Ce Ce Ce O O", "tags": "11101110100010000010101010011111000100001110011001001010010111100110010111211111121212222121212112221222111211222212111221212112221111222222112111111111111111111111111", "positions_angstrom": [[0.89, 10.262, 13.828], [7.967, 1.2, 9.077], [2.394, 5.843, 9.467], [2.651, 1.291, 7.076], [3.4, 9.233, 10.911], [8.655, 9.25, 11.715], [1.58, 2.521, 14.801], [8.625, 1.405, 5.966], [4.837, 9.164, 12.95], [2.862, 2.906, 7.006], [1.826, 6.92, 8.359], [10.411, 3.842, 5.916], [1.198, 1.023, 17.978], [6.499, 3.457, 7.24], [7.624, 4.631, 7.284], [4.256, 3.054, 6.085], [7.015, 5.874, 6.46], [8.949, 10.359, 5.544], [3.768, 6.032, 16.109], [7.37, 8.236, 5.418], [9.008, 0.315, 11.879], [3.783, 0.12, 7.113], [3.48, 4.624, 9.665], [3.461, 9.398, 6.082], [8.114, 7.766, 11.409], [7.291, 8.768, 8.624], [8.755, 1.414, 7.609], [6.254, 7.572, 17.98], [9.838, 5.636, 12.855], [6.712, 4.11, 9.779], [6.194, 4.582, 14.439], [3.325, 8.89, 12.501], [2.096, 7.242, 5.213], [6.136, 8.044, 7.734], [7.091, 1.838, 5.48], [2.635, 7.504, 12.756], [9.135, 4.276, 6.829], [0.604, 6.722, 5.7], [6.324, 7.329, 6.27], [3.176, 3.6, 8.465], [0.452, 8.941, 14.635], [7.028, 4.394, 11.303], [7.015, 2.476, 9.506], [7.843, 4.937, 8.847], [9.776, 2.42, 5.334], [7.6, 7.829, 9.877], [1.572, 8.376, 9.083], [1.421, 3.504, 6.499], [3.222, 7.095, 7.536], [9.144, 9.929, 19.375], [3.409, 7.758, 6.058], [8.639, 8.682, 7.665], [6.141, 8.309, 13.474], [4.869, 7.239, 5.549], [1.015, 1.002, 14.86], [10.0, 7.893, 5.435], [8.78, 8.806, 6.016], [1.874, 0.511, 10.014], [7.026, 10.352, 8.872], [7.194, 9.373, 14.034], [2.177, 4.267, 12.571], [6.799, 7.449, 12.278], [2.952, 3.965, 11.11], [5.224, 0.85, 6.889], [3.758, 9.966, 8.574], [0.772, 5.007, 12.28], [3.089, 4.902, 13.718], [0.204, 5.249, 5.08], [0.657, 6.54, 7.318], [2.532, 9.597, 9.585], [5.748, 2.313, 6.368], [8.978, 0.944, 10.34], [3.638, 7.82, 18.056], [6.554, 2.679, 19.946], [8.231, 2.611, 23.674], [6.488, 9.516, 19.937], [7.815, 6.056, 18.323], [5.142, 4.328, 19.559], [4.976, 7.787, 19.635], [4.018, 9.677, 19.659], [4.978, 2.027, 11.766], [2.981, 6.115, 23.668], [10.374, 7.938, 19.552], [10.672, 2.614, 23.617], [8.69, 9.693, 16.41], [8.233, 6.109, 23.669], [2.974, 9.614, 23.672], [10.626, 7.866, 21.66], [9.377, 7.862, 23.247], [0.658, 8.523, 17.731], [6.79, 9.61, 22.147], [1.307, 2.603, 20.057], [9.378, 0.86, 23.249], [1.205, 6.263, 19.829], [7.904, 4.357, 21.858], [0.92, 6.481, 16.444], [8.828, 7.836, 18.178], [4.124, 0.862, 23.247], [5.377, 0.861, 21.662], [7.906, 0.858, 21.861], [2.574, 2.576, 18.361], [5.377, 7.86, 21.66], [4.125, 7.863, 23.244], [4.127, 4.363, 23.249], [10.51, 0.826, 19.609], [5.93, 9.621, 16.555], [1.264, 4.152, 18.06], [1.541, 6.115, 22.141], [7.497, 9.415, 18.127], [6.529, 6.058, 20.012], [6.791, 6.109, 22.146], [7.905, 7.862, 21.859], [5.377, 4.361, 21.664], [10.628, 0.862, 21.661], [1.218, 9.592, 20.018], [10.674, 6.114, 23.614], [9.801, 7.932, 16.178], [8.129, 2.589, 16.134], [3.999, 2.571, 19.869], [2.655, 7.866, 21.853], [2.656, 0.865, 21.856], [10.202, 6.446, 14.212], [6.79, 2.608, 22.147], [7.751, 2.772, 18.15], [1.538, 9.615, 22.142], [9.311, 2.476, 19.4], [5.178, 0.861, 19.496], [10.669, 9.615, 23.616], [1.541, 2.614, 22.144], [2.98, 2.614, 23.673], [2.846, 2.653, 15.8], [9.057, 4.434, 17.882], [9.235, 6.06, 19.787], [3.883, 4.11, 17.867], [5.416, 9.61, 23.615], [9.378, 4.359, 23.244], [5.422, 2.61, 23.621], [5.423, 6.114, 23.62], [8.226, 9.611, 23.68], [2.656, 4.364, 21.858], [3.991, 5.988, 19.749], [10.424, 4.361, 19.502], [10.627, 4.36, 21.659], [4.879, 7.911, 16.3], [8.859, 4.438, 13.366], [2.009, 2.689, 13.122], [10.497, 0.26, 12.557], [3.906, 1.025, 17.873], [8.421, 6.424, 16.256], [5.608, 7.306, 14.591], [9.231, 4.505, 15.603], [0.552, 3.68, 15.07], [6.907, 3.177, 13.007], [3.153, 8.701, 15.7], [3.234, 1.403, 11.468], [5.75, 2.053, 14.648], [9.233, 6.617, 11.69], [6.865, 0.932, 18.048], [5.12, 4.665, 9.617], [2.535, 5.904, 18.05], [7.187, 0.559, 15.332], [6.464, 4.389, 17.897], [2.058, 6.786, 14.721], [2.534, 9.732, 17.827], [4.654, 4.0, 15.63], [2.407, 10.142, 13.104], [8.077, 1.224, 12.857]]}, "run_times": ["melt and quench of 2 cells with the learned potential PET-MAD, 64 runs (167 atoms): 2,022 to 11,481 s each on 4 vCPUs (AMD EPYC, Intel Xeon).", "r²SCAN relaxation, 128 runs (167 atoms): 419 to 11,751 s each on 16 vCPUs (AMD EPYC, Intel Xeon).", "HSE06 single point, 4 runs (167 atoms): 603 to 1,278 s each on 16 vCPUs (AMD EPYC, Intel Xeon)."]}